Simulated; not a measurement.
{"material": "amorphous Si₇₂Ca₂₈ oxynitride with 67% N", "family": "silicate glasses and oxynitrides", "design": {"base": "Si", "second": "Ca", "second_percent": 28, "third": null, "third_percent": 0, "fourth": null, "fourth_percent": 0, "nitrogen": 67}, "nominal_atomic_percent": {"Ca": 12.24, "N": 37.72, "O": 18.58, "Si": 31.46}, "method": "One cell of this glass, which learned potentials quenched from the melt and DFT then relaxed. One cell's values scatter about the glass's. Springs kept the hot anions from pairing. So fast a quench leaves more disorder than a real glass has, and the composition may really crystallise or unmix. VASP then calculated the cells in r²SCAN+rVV10 at one k-point, without spin. A cell counts as relaxed if no force is over 0.15 eV/Å. A learned potential proposes how the ions follow a strain or a field, and directions in which it slides are pinned. That can leave one cell's modulus a fifth too high. The moduli are Voigt's averages, an upper bound. Neighbours are counted within 1.32 times the cation's usual distance to its three nearest anions, and their means are over the cations. The mean bond length averages each kind of bond's median. The formation energy is from the elements' crystals and molecules, whose runs had their own cutoff and k-meshes, with no correction. The electrons' responses are plain r²SCAN's. The spectrum is of independent electrons on a finer mesh, with the empty bands raised by HSE06's shift. Tauc's line is fitted where α is 30,000 to 200,000 per cm, and no gap is given where it ends well below the cells' lowest transitions. The index is at 633 nm, from ε∞ in a finite field, with that spectrum's dispersion.", "check_against_measurements": {"summary": "Against measurements on dense films and bulk glasses of oxides and oxynitrides, this method's mean error, and its root-mean-square error in a change, were: density 1% low and 5% (45 cases); Young's modulus 18% low and 21% (29 cases); index 1% high and 3% (34 cases); dielectric constant κ 3% low and 37% (76 cases); Tauc gap 13% low and 23% (31 cases, and 1 with no value). Over amorphous materials of all sorts, they were 1% high and 2% for 50 bond lengths, and 1% high and 13% for 53 coordination numbers. No formation energy or thermal conductivity was compared.", "properties": {"density": {"bar": "met", "least_change_taken_as_resolved": "12%"}, "Young's modulus": {"bar": "missed, with an error in a change of 21% (23% among films), against a bar of 11% and 64% for predicting no change", "least_change_taken_as_resolved": "26%"}, "refractive index": {"bar": "missed, with an error in a change of 4.1% among films, against a bar of 3.5% and 19% for predicting no change", "least_change_taken_as_resolved": "7%"}, "dielectric constant κ": {"bar": "missed, with an error in a change of 37% (45% among films), against a bar of 15% and 90% for predicting no change", "least_change_taken_as_resolved": "45%"}, "Tauc gap": {"bar": "missed, with an error in a change of 23%, against a bar of 9% and 39% for predicting no change", "least_change_taken_as_resolved": "26%"}, "mean bond length": {"bar": "missed, with an error in a change of 2.7% among films, against a bar of 2% and 22% for predicting no change", "least_change_taken_as_resolved": "4%"}, "mean coordination number": {"bar": "missed, with an error in a change of 13% (15% among films), against a bar of 10% and 69% for predicting no change", "least_change_taken_as_resolved": "17%"}}}, "atoms_in_the_cell": {"Ca": 13, "N": 38, "O": 18, "Si": 31}, "density_g_per_cm3": 2.996, "youngs_modulus_gpa": 146.642, "mean_coordination": 4.659, "mean_bond_length_angstrom": 2.018, "formation_energy_ev_per_atom": -1.802, "static_dielectric_constant": 10.546, "refractive_index": 1.945, "tauc_gap_ev": 4.406, "bulk_modulus_gpa": 103.554, "shear_modulus_gpa": 58.008, "electronic_dielectric_constant": 3.671, "hse06_gap_between_levels_at_gamma_ev": 3.773, "failures": [], "structure_from_the_learned_potential": {"cubic_cell_side_angstrom": 10.725, "positions_angstrom": {"Ca": [[4.541, 7.597, 1.139], [1.637, 5.672, 1.411], [9.005, 4.021, 1.562], [8.587, 5.467, 7.352], [8.675, 9.206, 1.69], [9.217, 1.646, 6.874], [1.063, 9.615, 6.681], [6.22, 7.669, 8.777], [6.648, 0.447, 9.466], [0.039, 1.109, 3.551], [10.044, 1.116, 10.173], [6.569, 7.269, 5.023], [3.521, 4.982, 6.981]], "N": [[9.381, 3.259, 8.625], [4.685, 0.234, 5.643], [8.448, 8.099, 3.818], [1.923, 5.097, 5.048], [8.566, 0.045, 3.359], [2.017, 7.29, 10.446], [4.121, 8.614, 9.124], [2.215, 2.416, 9.711], [2.643, 7.459, 2.719], [2.329, 9.966, 0.057], [9.93, 5.467, 4.066], [8.686, 5.083, 10.148], [10.325, 9.472, 0.058], [6.23, 6.18, 0.022], [5.582, 4.025, 6.238], [4.289, 7.866, 5.102], [0.235, 3.891, 0.314], [4.951, 3.221, 10.693], [5.2, 9.854, 0.641], [0.168, 8.274, 8.673], [4.148, 5.757, 9.161], [2.407, 3.509, 1.858], [6.324, 1.311, 2.07], [8.392, 9.862, 8.598], [0.007, 2.898, 5.153], [7.139, 9.903, 5.771], [3.454, 0.908, 2.143], [9.623, 9.772, 5.96], [0.797, 1.328, 1.272], [6.61, 1.567, 7.43], [8.837, 2.726, 3.272], [2.481, 10.117, 4.873], [4.892, 6.085, 2.962], [6.849, 1.859, 4.797], [7.696, 2.353, 10.674], [2.647, 2.275, 4.616], [6.557, 4.173, 8.743], [7.758, 7.533, 7.084]], "O": [[8.35, 3.851, 5.749], [0.326, 1.095, 8.151], [10.684, 6.395, 6.585], [10.679, 7.462, 2.354], [2.549, 0.941, 7.112], [6.804, 4.708, 4.06], [0.331, 5.469, 8.832], [8.333, 7.785, 10.297], [4.998, 9.702, 3.29], [6.596, 4.057, 1.718], [2.285, 6.962, 7.738], [4.328, 0.724, 9.532], [0.841, 7.711, 4.666], [4.262, 2.91, 8.166], [4.682, 3.306, 3.239], [1.139, 9.793, 2.557], [1.767, 3.331, 7.091], [8.467, 6.33, 1.803]], "Si": [[0.687, 6.794, 8.014], [1.248, 8.26, 3.143], [5.019, 0.09, 2.055], [7.648, 1.476, 3.331], [6.769, 3.536, 5.214], [1.969, 0.14, 1.491], [7.956, 3.57, 9.508], [1.47, 2.781, 0.658], [3.912, 2.32, 9.657], [9.324, 6.848, 3.162], [9.425, 8.837, 9.475], [1.114, 8.75, 10.301], [3.196, 7.172, 9.2], [3.088, 0.845, 5.541], [1.57, 3.436, 5.39], [3.759, 6.928, 3.832], [5.61, 4.6, 2.937], [3.957, 9.932, 10.171], [9.468, 3.738, 4.481], [5.806, 3.066, 7.593], [8.271, 9.159, 6.975], [10.217, 4.37, 9.643], [7.876, 6.331, 0.225], [4.104, 9.548, 4.748], [1.672, 1.978, 8.067], [3.262, 2.54, 2.928], [8.522, 9.651, 4.638], [5.401, 4.911, 9.906], [6.285, 0.681, 5.957], [0.584, 6.111, 5.068], [6.299, 2.633, 0.927]]}}, "structure_relaxed_by_dft": {"cubic_cell_side_angstrom": 10.703, "positions_angstrom": {"Ca": [[4.505, 7.578, 1.103], [1.632, 5.665, 1.425], [8.99, 4.029, 1.569], [8.587, 5.447, 7.353], [8.612, 9.198, 1.665], [9.198, 1.638, 6.857], [1.066, 9.621, 6.687], [6.197, 7.63, 8.746], [6.63, 0.42, 9.463], [0.023, 1.094, 3.547], [10.009, 1.119, 10.14], [6.581, 7.213, 5.04], [3.519, 4.974, 6.958]], "N": [[9.363, 3.247, 8.605], [4.68, 0.217, 5.644], [8.419, 8.079, 3.806], [1.929, 5.083, 5.034], [8.547, 0.041, 3.342], [2.006, 7.27, 10.427], [4.113, 8.587, 9.12], [2.203, 2.415, 9.696], [2.649, 7.473, 2.719], [2.316, 9.947, 0.059], [9.924, 5.448, 4.031], [8.661, 5.061, 10.134], [10.29, 9.45, 0.054], [6.208, 6.169, 0.017], [5.581, 4.029, 6.231], [4.312, 7.828, 5.106], [0.239, 3.9, 0.316], [4.932, 3.222, 10.684], [5.186, 9.833, 0.64], [0.17, 8.264, 8.643], [4.132, 5.737, 9.128], [2.394, 3.512, 1.876], [6.305, 1.296, 2.068], [8.383, 9.865, 8.574], [0.01, 2.885, 5.151], [7.132, 9.879, 5.762], [3.442, 0.91, 2.139], [9.62, 9.758, 5.935], [0.782, 1.335, 1.272], [6.597, 1.563, 7.428], [8.819, 2.717, 3.265], [2.477, 10.073, 4.87], [4.871, 6.067, 2.918], [6.835, 1.856, 4.792], [7.677, 2.324, 10.651], [2.655, 2.267, 4.614], [6.543, 4.164, 8.733], [7.781, 7.52, 7.086]], "O": [[8.343, 3.85, 5.738], [0.319, 1.09, 8.128], [10.649, 6.365, 6.553], [10.668, 7.464, 2.351], [2.536, 0.934, 7.098], [6.794, 4.716, 4.05], [0.298, 5.477, 8.802], [8.299, 7.772, 10.256], [4.993, 9.673, 3.289], [6.606, 4.046, 1.71], [2.28, 6.946, 7.71], [4.317, 0.726, 9.51], [0.841, 7.696, 4.663], [4.249, 2.915, 8.151], [4.686, 3.298, 3.236], [1.122, 9.79, 2.552], [1.764, 3.33, 7.081], [8.449, 6.333, 1.789]], "Si": [[0.677, 6.788, 7.974], [1.254, 8.266, 3.154], [5.003, 0.083, 2.055], [7.629, 1.47, 3.321], [6.762, 3.533, 5.199], [1.955, 0.149, 1.489], [7.938, 3.547, 9.491], [1.464, 2.784, 0.668], [3.897, 2.323, 9.643], [9.312, 6.842, 3.146], [9.404, 8.817, 9.441], [1.105, 8.733, 10.285], [3.179, 7.149, 9.179], [3.085, 0.828, 5.53], [1.574, 3.425, 5.381], [3.765, 6.917, 3.819], [5.607, 4.594, 2.918], [3.941, 9.914, 10.15], [9.459, 3.732, 4.467], [5.796, 3.063, 7.583], [8.275, 9.152, 6.96], [10.195, 4.365, 9.624], [7.853, 6.316, 0.216], [4.106, 9.508, 4.749], [1.669, 1.975, 8.055], [3.257, 2.533, 2.932], [8.507, 9.629, 4.622], [5.383, 4.894, 9.89], [6.275, 0.676, 5.952], [0.587, 6.092, 5.044], [6.286, 2.617, 0.93]]}}, "run_times": ["melt and quench on the learned potential PET-MAD-S 1.6 (with VASP's single points, to correct its pressure), 6 runs (96 to 101 atoms): 5,130 to 8,223 s each on 4 vCPUs (AMD EPYC).", "r²SCAN+rVV10 relaxation in VASP, 6 runs (96 to 101 atoms): 300 to 851 s each on 16 vCPUs (AMD EPYC, Intel Xeon).", "r²SCAN response to a field in VASP, 4 runs (100 to 101 atoms): 817 to 1,579 s each on 16 vCPUs (AMD EPYC, Intel Xeon).", "r²SCAN+rVV10 force constants in VASP, 4 runs (100 to 101 atoms): 551 to 749 s each on 16 vCPUs (AMD EPYC, Intel Xeon).", "r²SCAN+rVV10 elastic constants in VASP, 6 runs (96 to 101 atoms): 514 to 1,214 s each on 16 vCPUs (AMD EPYC, Intel Xeon).", "HSE06 levels in VASP, 4 runs (100 to 101 atoms): 89 to 172 s each on 16 vCPUs (AMD EPYC, Intel Xeon).", "r²SCAN optical spectrum in VASP, 4 runs (100 to 101 atoms): 449 to 759 s each on 16 vCPUs (AMD EPYC, Intel Xeon)."]}